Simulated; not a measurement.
{"material": "WB₂ on Si(111)", "family": "metallic compounds on silicon and germanium", "design": {"semiconductor": "Si", "face": "(111)", "contact": "WB2"}, "name": "WB₂ on Si(111)", "semiconductor": "Si", "semiconductor_face": "(111)", "contact": "WB2", "contact_structure": "relaxed from COD 1510852", "contact_space_group": "P6_3/mmc", "spin": "none, so any magnetic order is left out", "terminating_element": null, "segregated_element": null, "method": "Periodic cells of alternating semiconductor and contact, each with two interfaces and its own orientation of the contact, which takes the strain. The learned potential PET-MAD chose each cell's endings and arrangement. Our DFT code then relaxed all but the semiconductor's middle in r²SCAN (PAW, 480 eV). A barrier joins r²SCAN's Fermi level to the bulk's HSE06 band edges through the electrostatic potential in that middle, with spin–orbit coupling in the valence edge. It and the interface energy are means of the cell's two interfaces. The interface energy is against the bulk semiconductor and the strained contact, whose strain energy is the learned potential's, at the chemical potentials given, which are in the middle of any range that is left free, and against the pure element for any added atoms. That with no reservoir has each cell at the potentials that favour it least, of those that the two crystals allow. A relaxation has settled once its forces are under 0.12 eV/Å and the next step promises under 0.03 eV, or once they are under 0.35 eV/Å and two steps have gained under 0.03 eV.", "check_against_measurements": {"summary": "This method failed its comparison with measurements on such contacts. Against published barriers of 12 compound contacts on Si and Ge, half of them sputtered nitrides and most with one reading, it was 0.30 eV off (root mean square). The difference between two contacts was 0.36 eV off, which is worse than the 0.26 eV of predicting none, and had the right sign in only 7 of 18 pairs that differ by 0.2 eV or more. Three of the nitrides, including the worst miss, had an amorphous layer at the interface, which the calculation lacks, but it fails without them too. SiGe and interface energies are unchecked. So these values are this method's, and aren't known to be a real contact's.", "properties": {}}, "notes": ["every interface is clean and at 0 K; the search lets the outer 3 to 4 Å of each crystal mix, which for a reactive metal can take up most or all of the contact, as that may be only 11 Å thick", "the search is short and can miss the lowest arrangement, and the barriers have no image lowering or band bending", "the k-mesh is shifted to leave out the zone's centre, so states at a band's very edge aren't sampled; a negative barrier means that the Fermi level lies in the band, and its size is rough", "VASP supplied the band edges' small steps from the k-mesh to the true extrema, and the spin–orbit shift"], "electron_barrier_eV": 0.62, "hole_barrier_eV": 0.5, "hse06_band_gap_eV": 1.12, "interface_energy_J_per_m2": 1.53, "interface_energy_with_no_reservoir_J_per_m2": 1.95, "values_are": "means over the cells", "cells_without_a_result": 0, "barrier_standard_error_eV": 0.1, "barrier_standard_error_is": "from these cells' scatter", "chemical_potentials_against_the_elements_eV": {"Si": 0.0, "W": -0.5, "B": -0.25}, "cells": [{"contact_face": "(0001)", "contact_strains_percent": [-2.4, -2.4], "area_angstrom2": 89.7, "formula": "B168Si112W72", "electron_barrier_eV": 0.72, "hole_barrier_eV": 0.4, "interface_energy_J_per_m2": 1.51, "k_mesh": [4, 4, 1], "largest_force_eV_per_angstrom": 0.092, "relaxation_settled": true, "thickest_mixed_layer_angstrom": 0.0, "contact_atoms": 240, "contact_atoms_over_3.6_angstrom_from_the_semiconductors": 192, "structure_from_the_learned_potential": {"lattice_angstrom": [[-1.923, 9.993, 0.0], [-7.693, -6.662, 0.0], [2.212, 2.771, 48.342]], "species": ["B", "B", "B", "B", "B", "B", "B", "B", "B", "B", "B", "B", "W", "W", "W", "W", "W", "W", "W", "W", "W", "W", "W", "W", "B", "B", "B", "B", "B", "B", "B", "B", "B", "B", "B", "B", "B", "B", "B", "B", "B", "B", "B", "B", "B", "B", "B", "B", "Si", "Si", "Si", "Si", "Si", "Si", "Si", "Si", "Si", "Si", "Si", "Si", "Si", "Si", "Si", "Si", "Si", "Si", "Si", "Si", "Si", "Si", "Si", "Si", "Si", "Si", "Si", "Si", "Si", "Si", "Si", "Si", "Si", "Si", "Si", "Si", "Si", "Si", "Si", "Si", "Si", "Si", "Si", "Si", "Si", "Si", "Si", "Si", "Si", "Si", "Si", "Si", "Si", "Si", "Si", "Si", "Si", "Si", "Si", "Si", "Si", "Si", "Si", "Si", "Si", "Si", "Si", "Si", "Si", "Si", "Si", "Si", "Si", "Si", "Si", "Si", "Si", "Si", "Si", "Si", "Si", "Si", "Si", "Si", "Si", "Si", "Si", "Si", "Si", "Si", "Si", "Si", "Si", "Si", "Si", "Si", "Si", "Si", "Si", "Si", "Si", "Si", "Si", "Si", "Si", "Si", "Si", "Si", "Si", "Si", "Si", "Si", "B", "B", "B", "B", "B", "B", "B", "B", "B", "B", "B", "B", "B", "B", "B", "B", "B", "B", "B", "B", "B", "B", "B", "B", "W", "W", "W", "W", "W", "W", "W", "W", "W", "W", "W", "W", "B", "B", "B", "B", "B", "B", "B", "B", "B", "B", "B", "B", "B", "B", "B", "B", "B", "B", "B", "B", "B", "B", "B", "B", "W", "W", "W", "W", "W", "W", "W", "W", "W", "W", "W", "W", "B", "B", "B", "B", "B", "B", "B", "B", "B", "B", "B", "B", "B", "B", "B", "B", "B", "B", "B", "B", "B", "B", "B", "B", "W", "W", "W", "W", "W", "W", "W", "W", "W", "W", "W", "W", "B", "B", "B", "B", "B", "B", "B", "B", "B", "B", "B", "B", "B", "B", "B", "B", "B", "B", "B", "B", "B", "B", "B", "B", "W", "W", "W", "W", "W", "W", "W", "W", "W", "W", "W", "W", "B", "B", "B", "B", "B", "B", "B", "B", "B", "B", "B", "B", "B", "B", "B", "B", "B", "B", "B", "B", "B", "B", "B", "B", "W", "W", "W", "W", "W", "W", "W", "W", "W", "W", "W", "W", "B", "B", "B", "B", "B", "B", "B", "B", "B", "B", "B", "B"], "cartesian_positions_angstrom": [[-3.83, 6.657, -16.801], [-4.795, 3.874, -16.779], [-3.834, -1.108, -16.778], [-8.629, 0.55, -16.779], [-0.935, -0.557, -16.775], [-1.908, 4.426, -16.776], [-4.8, -3.885, -16.774], [-2.868, 1.653, -16.761], [-7.67, 3.329, -16.761], [-6.72, -1.667, -16.76], [-5.753, 1.105, -16.749], [-7.676, -4.447, -16.743], [-2.222, 6.088, -15.222], [-2.216, -1.657, -15.222], [-5.128, 5.551, -15.221], [-8.936, 2.21, -15.196], [-3.204, 3.311, -15.195], [-5.118, -2.204, -15.194], [-4.147, 0.556, -15.168], [-7.032, -0.01, -15.169], [-6.079, 2.77, -15.169], [-1.259, 1.093, -15.168], [-8.011, -2.778, -15.168], [-6.064, -4.989, -15.167], [-3.828, 6.658, -13.635], [-3.488, -2.777, -13.594], [-2.551, 7.75, -13.596], [-3.52, 5.006, -13.598], [-3.817, -1.146, -13.587], [-4.77, 3.906, -13.588], [-8.668, 0.555, -13.587], [-7.353, -6.128, -13.581], [-1.597, 2.78, -13.58], [-6.379, -3.328, -13.578], [-5.752, 1.105, -13.561], [-2.858, 1.655, -13.509], [-6.722, -1.675, -13.504], [-7.674, 3.335, -13.507], [-1.93, 4.452, -13.503], [-0.944, -0.588, -13.503], [-4.764, -3.88, -13.499], [-7.675, -4.447, -13.473], [-8.342, -1.098, -13.467], [-6.364, 4.45, -13.47], [-2.546, -0.036, -13.466], [-5.423, -0.566, -13.45], [-7.361, 1.658, -13.452], [-4.466, 2.224, -13.45], [-1.808, 5.425, -11.524], [-1.852, -0.961, -11.524], [-5.916, 5.538, -11.522], [-5.769, -1.056, -11.437], [-7.629, 2.204, -11.439], [-3.877, 2.188, -11.437], [-7.677, -4.441, -11.401], [-3.831, 6.662, -10.955], [-9.541, 3.333, -10.585], [-5.791, -3.274, -10.58], [-1.94, 3.274, -10.585], [-3.828, 0.004, -10.561], [-7.683, -0.007, -10.56], [-5.766, 3.34, -10.561], [-3.842, 6.666, -8.427], [-9.597, 3.327, -8.238], [-5.764, -3.316, -8.234], [-1.928, 3.325, -8.237], [-3.836, -0.001, -8.223], [-7.692, 0.0, -8.222], [-5.762, 3.341, -8.223], [-1.947, 7.757, -7.484], [-3.839, 4.478, -7.484], [-3.812, -2.233, -7.483], [-7.694, -2.222, -7.454], [-1.91, 1.108, -7.454], [-7.687, 4.451, -7.453], [-5.763, 1.114, -7.453], [-7.693, -2.221, -5.104], [-1.923, 7.773, -5.104], [-5.77, 1.11, -5.104], [-7.693, 4.442, -5.104], [-1.923, 1.11, -5.104], [-3.846, 4.442, -5.104], [-3.846, -2.221, -5.104], [-5.77, -1.11, -4.318], [-7.693, 2.221, -4.318], [-3.846, 2.221, -4.318], [-5.77, 5.552, -4.318], [-7.693, -4.442, -4.318], [-1.923, 5.552, -4.318], [-1.923, -1.11, -4.318], [-5.77, -1.11, -1.963], [-7.693, 2.221, -1.963], [-3.846, 2.221, -1.963], [-5.77, 5.552, -1.963], [-7.693, -4.442, -1.963], [-1.923, 5.552, -1.963], [-1.923, -1.11, -1.963], [-3.846, 0.0, -1.178], [-5.77, 3.331, -1.178], [-1.923, 3.331, -1.178], [-3.846, 6.662, -1.178], [-5.77, -3.331, -1.178], [-7.693, 0.0, -1.178], [-1.923, 9.993, -1.178], [-3.846, 0.0, 1.178], [-5.77, 3.331, 1.178], [-1.923, 3.331, 1.178], [-3.846, 6.662, 1.178], [-5.77, -3.331, 1.178], [-7.693, 0.0, 1.178], [-1.923, 9.993, 1.178], [-1.923, 1.11, 1.963], [-3.846, 4.442, 1.963], [-7.693, -2.221, 1.963], [-1.923, 7.773, 1.963], [-3.846, -2.221, 1.963], [-5.77, 1.11, 1.963], [-7.693, 4.442, 1.963], [-1.923, 1.11, 4.318], [-3.846, 4.442, 4.318], [-7.693, -2.221, 4.318], [-1.923, 7.773, 4.318], [-3.846, -2.221, 4.318], [-5.77, 1.11, 4.318], [-7.693, 4.442, 4.318], [-7.693, -4.442, 5.104], [-1.923, 5.552, 5.104], [-5.77, -1.11, 5.104], [-7.693, 2.221, 5.104], [-1.923, -1.11, 5.104], [-3.846, 2.221, 5.104], [-5.77, 5.552, 5.104], [-7.7, 2.22, 7.452], [-5.769, 5.554, 7.452], [-1.936, -1.106, 7.451], [-5.776, -1.121, 7.452], [-1.93, 5.518, 7.481], [-3.822, 2.237, 7.482], [-7.727, -4.427, 7.482], [-5.769, 3.331, 8.22], [-7.7, -0.008, 8.221], [-0.012, 0.002, 8.224], [-3.842, 6.669, 8.233], [-3.866, 0.004, 8.233], [-5.775, -3.347, 8.236], [-1.928, 3.33, 8.424], [-5.777, 3.338, 10.557], [-7.699, -0.008, 10.557], [-1.943, 9.989, 10.562], [-5.744, -3.387, 10.583], [-3.825, 6.716, 10.577], [-3.922, -0.006, 10.578], [-1.93, 3.33, 10.948], [-3.853, -2.225, 11.4], [-5.834, 1.126, 11.434], [-1.895, 7.807, 11.438], [-7.691, 4.385, 11.44], [-3.951, 4.568, 11.52], [-2.001, 0.961, 11.523], [-7.542, -2.199, 11.524], [-6.085, 1.658, 13.446], [-8.981, 1.091, 13.448], [-8.025, 3.88, 13.449], [-7.086, -1.136, 13.464], [-5.107, 4.414, 13.466], [-1.285, 0.02, 13.47], [-3.853, -2.232, 13.471], [-3.828, 5.528, 13.499], [-2.889, 0.573, 13.499], [-6.762, -2.801, 13.502], [-2.899, 8.324, 13.504], [-5.775, -0.023, 13.504], [-6.727, 4.991, 13.505], [-7.698, 2.21, 13.561], [-4.172, -0.551, 13.579], [-4.16, 7.199, 13.583], [-5.15, -3.35, 13.583], [-8.681, -0.591, 13.587], [-4.781, 2.761, 13.587], [-7.71, -5.532, 13.587], [-2.237, 4.972, 13.597], [-3.204, 2.228, 13.595], [-8.038, -3.901, 13.596], [-1.929, 3.322, 13.638], [-2.574, -1.105, 15.166], [-5.441, 6.096, 15.167], [-5.464, -1.684, 15.168], [-7.371, 0.546, 15.168], [-6.42, 3.328, 15.168], [-9.303, 2.762, 15.168], [-2.554, 6.669, 15.193], [-4.514, 1.108, 15.193], [-6.411, -4.472, 15.196], [-1.618, 1.646, 15.221], [-3.537, 3.894, 15.221], [-8.324, -2.232, 15.222], [-3.852, -2.232, 16.738], [-7.699, 2.21, 16.744], [-6.731, 4.982, 16.757], [-5.782, -0.015, 16.756], [-2.891, 8.323, 16.757], [-3.851, 5.552, 16.771], [-2.901, 0.54, 16.77], [-6.728, -2.794, 16.772], [-4.823, 2.765, 16.774], [-8.656, -0.559, 16.775], [-7.694, -5.571, 16.775], [-1.929, 3.32, 16.797], [-5.454, -1.679, 17.403], [-6.421, 3.319, 17.404], [-7.378, 0.546, 17.404], [-8.336, -2.231, 17.428], [-1.612, 1.649, 17.428], [-6.412, -4.458, 17.416], [-9.301, 2.762, 17.404], [-2.57, 6.658, 17.415], [-3.537, 3.878, 17.427], [-4.502, 1.096, 17.414], [-2.574, -1.123, 17.402], [-5.456, 6.099, 17.402], [-6.733, -2.788, 18.993], [-7.7, 2.21, 18.982], [-8.659, -0.561, 18.992], [-1.93, 3.321, 19.005], [-2.895, 0.541, 18.993], [-7.697, -5.566, 18.992], [-2.892, 8.32, 18.985], [-3.854, 5.547, 18.993], [-4.819, 2.765, 18.992], [-5.779, -0.012, 18.985], [-3.853, -2.231, 18.977], [-6.735, 4.985, 18.985], [-7.057, -1.12, 20.628], [-8.018, 3.876, 20.626], [-8.981, 1.102, 20.626], [-2.25, 4.989, 20.631], [-3.214, 2.21, 20.631], [-8.018, -3.897, 20.631], [-1.289, -0.011, 20.628], [-4.174, 7.209, 20.626], [-5.135, 4.432, 20.628], [-6.098, 1.655, 20.627], [-4.175, -0.566, 20.626], [-5.133, -3.341, 20.626], [-5.455, -1.676, 20.627], [-6.417, 3.321, 20.628], [-7.379, 0.546, 20.628], [-8.34, -2.23, 20.633], [-1.609, 1.655, 20.632], [-6.415, -4.452, 20.629], [-9.302, 2.767, 20.627], [-2.571, 6.655, 20.629], [-3.533, 3.878, 20.632], [-4.496, 1.099, 20.629], [-2.572, -1.12, 20.627], [-5.455, 6.099, 20.627], [-6.739, -2.786, 22.271], [-7.701, 2.211, 22.27], [-8.663, -0.564, 22.271], [-1.932, 3.321, 22.273], [-2.894, 0.545, 22.271], [-7.701, -5.562, 22.271], [-2.894, 8.318, 22.27], [-3.855, 5.543, 22.271], [-4.817, 2.766, 22.271], [-5.778, -0.01, 22.27], [-3.855, -2.23, 22.27], [-6.739, 4.987, 22.27], [-5.46, -1.677, 23.846], [-6.421, 3.32, 23.845], [-7.383, 0.544, 23.845], [-8.344, -2.232, 23.845], [-1.613, 1.654, 23.845], [-6.421, -4.453, 23.845], [-9.306, 2.765, 23.844], [-2.575, 6.651, 23.845], [-3.536, 3.875, 23.845], [-4.498, 1.099, 23.845], [-2.575, -1.121, 23.845], [-5.46, 6.096, 23.845], [-6.741, -2.788, 24.495], [-7.703, 2.208, 24.495], [-8.664, -0.568, 24.495], [-1.933, 3.319, 24.496], [-2.895, 0.543, 24.495], [-7.702, -5.564, 24.496], [-2.895, 8.316, 24.495], [-3.856, 5.54, 24.495], [-4.818, 2.764, 24.495], [-5.78, -0.012, 24.495], [-3.856, -2.233, 24.494], [-6.741, 4.984, 24.495], [-5.459, -1.675, 26.071], [-6.421, 3.322, 26.069], [-7.383, 0.545, 26.07], [-8.344, -2.231, 26.071], [-1.614, 1.656, 26.07], [-6.42, -4.451, 26.07], [-9.306, 2.766, 26.068], [-2.575, 6.652, 26.069], [-3.536, 3.877, 26.071], [-4.498, 1.101, 26.07], [-2.575, -1.12, 26.07], [-5.459, 6.098, 26.07], [-6.74, -2.784, 27.714], [-7.702, 2.212, 27.708], [-8.664, -0.566, 27.712], [-1.934, 3.323, 27.713], [-2.897, 0.548, 27.712], [-7.703, -5.559, 27.708], [-2.896, 8.319, 27.708], [-3.856, 5.543, 27.713], [-4.818, 2.768, 27.713], [-5.78, -0.009, 27.714], [-3.857, -2.228, 27.714], [-6.739, 4.99, 27.712], [-7.061, -1.121, 27.715], [-8.022, 3.879, 27.711], [-8.985, 1.1, 27.711], [-2.254, 4.986, 27.715], [-3.217, 2.213, 27.715], [-8.023, -3.894, 27.713], [-1.294, -0.008, 27.711], [-4.178, 7.209, 27.713], [-5.137, 4.434, 27.715], [-6.1, 1.656, 27.713], [-4.179, -0.564, 27.715], [-5.137, -3.338, 27.715], [-5.462, -1.673, 29.362], [-6.419, 3.324, 29.348], [-7.384, 0.543, 29.347], [-8.346, -2.231, 29.356], [-1.618, 1.662, 29.348], [-6.42, -4.445, 29.347], [-9.308, 2.768, 29.336], [-2.579, 6.65, 29.348], [-3.538, 3.879, 29.358], [-4.503, 1.104, 29.356], [-2.582, -1.116, 29.348], [-5.459, 6.102, 29.356], [-6.742, -2.784, 30.937], [-7.702, 2.208, 30.911], [-8.669, -0.572, 30.925], [-1.938, 3.324, 30.936], [-2.904, 0.551, 30.926], [-7.705, -5.556, 30.912], [-2.903, 8.317, 30.912], [-3.861, 5.54, 30.936], [-4.818, 2.767, 30.936], [-5.784, -0.012, 30.938], [-3.862, -2.228, 30.938], [-6.737, 4.99, 30.925]]}, "structure_relaxed_in_r2scan": {"lattice_angstrom": [[-1.923, 9.993, 0.0], [-7.693, -6.662, 0.0], [2.22, 2.772, 48.347]], "species": ["B", "B", "B", "B", "B", "B", "B", "B", "B", "B", "B", "B", "W", "W", "W", "W", "W", "W", "W", "W", "W", "W", "W", "W", "B", "B", "B", "B", "B", "B", "B", "B", "B", "B", "B", "B", "B", "B", "B", "B", "B", "B", "B", "B", "B", "B", "B", "B", "Si", "Si", "Si", "Si", "Si", "Si", "Si", "Si", "Si", "Si", "Si", "Si", "Si", "Si", "Si", "Si", "Si", "Si", "Si", "Si", "Si", "Si", "Si", "Si", "Si", "Si", "Si", "Si", "Si", "Si", "Si", "Si", "Si", "Si", "Si", "Si", "Si", "Si", "Si", "Si", "Si", "Si", "Si", "Si", "Si", "Si", "Si", "Si", "Si", "Si", "Si", "Si", "Si", "Si", "Si", "Si", "Si", "Si", "Si", "Si", "Si", "Si", "Si", "Si", "Si", "Si", "Si", "Si", "Si", "Si", "Si", "Si", "Si", "Si", "Si", "Si", "Si", "Si", "Si", "Si", "Si", "Si", "Si", "Si", "Si", "Si", "Si", "Si", "Si", "Si", "Si", "Si", "Si", "Si", "Si", "Si", "Si", "Si", "Si", "Si", "Si", "Si", "Si", "Si", "Si", "Si", "Si", "Si", "Si", "Si", "Si", "Si", "B", "B", "B", "B", "B", "B", "B", "B", "B", "B", "B", "B", "B", "B", "B", "B", "B", "B", "B", "B", "B", "B", "B", "B", "W", "W", "W", "W", "W", "W", "W", "W", "W", "W", "W", "W", "B", "B", "B", "B", "B", "B", "B", "B", "B", "B", "B", "B", "B", "B", "B", "B", "B", "B", "B", "B", "B", "B", "B", "B", "W", "W", "W", "W", "W", "W", "W", "W", "W", "W", "W", "W", "B", "B", "B", "B", "B", "B", "B", "B", "B", "B", "B", "B", "B", "B", "B", "B", "B", "B", "B", "B", "B", "B", "B", "B", "W", "W", "W", "W", "W", "W", "W", "W", "W", "W", "W", "W", "B", "B", "B", "B", "B", "B", "B", "B", "B", "B", "B", "B", "B", "B", "B", "B", "B", "B", "B", "B", "B", "B", "B", "B", "W", "W", "W", "W", "W", "W", "W", "W", "W", "W", "W", "W", "B", "B", "B", "B", "B", "B", "B", "B", "B", "B", "B", "B", "B", "B", "B", "B", "B", "B", "B", "B", "B", "B", "B", "B", "W", "W", "W", "W", "W", "W", "W", "W", "W", "W", "W", "W", "B", "B", "B", "B", "B", "B", "B", "B", "B", "B", "B", "B"], "cartesian_positions_angstrom": [[-3.83, 6.655, -16.802], [-4.791, 3.873, -16.78], [-3.835, -1.115, -16.781], [-8.633, 0.551, -16.782], [-0.94, -0.558, -16.777], [-1.906, 4.429, -16.777], [-4.797, -3.891, -16.774], [-2.868, 1.653, -16.766], [-7.669, 3.328, -16.763], [-6.719, -1.669, -16.765], [-5.752, 1.104, -16.759], [-7.674, -4.447, -16.751], [-2.217, 6.086, -15.224], [-2.219, -1.66, -15.225], [-5.131, 5.547, -15.226], [-8.937, 2.201, -15.193], [-3.211, 3.314, -15.192], [-5.113, -2.205, -15.189], [-4.15, 0.56, -15.17], [-7.023, -0.015, -15.166], [-6.08, 2.76, -15.169], [-1.256, 1.088, -15.167], [-8.019, -2.782, -15.163], [-6.066, -4.988, -15.163], [-3.828, 6.656, -13.679], [-3.486, -2.775, -13.628], [-2.55, 7.742, -13.631], [-3.528, 5.004, -13.632], [-3.815, -1.135, -13.619], [-4.782, 3.898, -13.616], [-8.658, 0.546, -13.617], [-7.349, -6.132, -13.617], [-1.603, 2.773, -13.612], [-6.383, -3.325, -13.612], [-5.751, 1.103, -13.592], [-2.863, 1.656, -13.535], [-6.719, -1.673, -13.524], [-7.675, 3.327, -13.526], [-1.934, 4.452, -13.515], [-0.944, -0.594, -13.521], [-4.762, -3.879, -13.514], [-7.675, -4.448, -13.483], [-8.342, -1.106, -13.494], [-6.37, 4.449, -13.499], [-2.544, -0.034, -13.499], [-5.422, -0.565, -13.468], [-7.362, 1.65, -13.473], [-4.471, 2.222, -13.469], [-1.807, 5.458, -11.481], [-1.887, -0.968, -11.487], [-5.9, 5.52, -11.482], [-5.74, -1.063, -11.417], [-7.658, 2.184, -11.418], [-3.895, 2.225, -11.416], [-7.685, -4.437, -11.397], [-3.838, 6.665, -10.887], [-9.569, 3.334, -10.589], [-5.785, -3.29, -10.584], [-1.937, 3.298, -10.589], [-3.826, 0.04, -10.549], [-7.66, -0.025, -10.547], [-5.804, 3.334, -10.548], [-3.842, 6.665, -8.4], [-9.601, 3.322, -8.234], [-5.762, -3.312, -8.231], [-1.935, 3.328, -8.233], [-3.843, 0.011, -8.21], [-7.682, -0.001, -8.209], [-5.774, 3.331, -8.21], [-1.941, 7.755, -7.476], [-3.848, 4.472, -7.477], [-3.814, -2.228, -7.476], [-7.694, -2.226, -7.452], [-1.91, 1.111, -7.452], [-7.693, 4.453, -7.452], [-5.765, 1.114, -7.435], [-7.693, -2.221, -5.104], [-1.923, 7.773, -5.104], [-5.77, 1.11, -5.104], [-7.693, 4.442, -5.104], [-1.923, 1.11, -5.104], [-3.846, 4.442, -5.104], [-3.846, -2.221, -5.104], [-5.77, -1.11, -4.318], [-7.693, 2.221, -4.318], [-3.846, 2.221, -4.318], [-5.77, 5.552, -4.318], [-7.693, -4.442, -4.318], [-1.923, 5.552, -4.318], [-1.923, -1.11, -4.318], [-5.77, -1.11, -1.963], [-7.693, 2.221, -1.963], [-3.846, 2.221, -1.963], [-5.77, 5.552, -1.963], [-7.693, -4.442, -1.963], [-1.923, 5.552, -1.963], [-1.923, -1.11, -1.963], [-3.846, 0.0, -1.178], [-5.77, 3.331, -1.178], [-1.923, 3.331, -1.178], [-3.846, 6.662, -1.178], [-5.77, -3.331, -1.178], [-7.693, 0.0, -1.178], [-1.923, 9.993, -1.178], [-3.846, 0.0, 1.178], [-5.77, 3.331, 1.178], [-1.923, 3.331, 1.178], [-3.846, 6.662, 1.178], [-5.77, -3.331, 1.178], [-7.693, 0.0, 1.178], [-1.923, 9.993, 1.178], [-1.923, 1.11, 1.963], [-3.846, 4.442, 1.963], [-7.693, -2.221, 1.963], [-1.923, 7.773, 1.963], [-3.846, -2.221, 1.963], [-5.77, 1.11, 1.963], [-7.693, 4.442, 1.963], [-1.923, 1.11, 4.318], [-3.846, 4.442, 4.318], [-7.693, -2.221, 4.318], [-1.923, 7.773, 4.318], [-3.846, -2.221, 4.318], [-5.77, 1.11, 4.318], [-7.693, 4.442, 4.318], [-7.693, -4.442, 5.104], [-1.923, 5.552, 5.104], [-5.77, -1.11, 5.104], [-7.693, 2.221, 5.104], [-1.923, -1.11, 5.104], [-3.846, 2.221, 5.104], [-5.77, 5.552, 5.104], [-7.697, 2.218, 7.434], [-5.768, 5.556, 7.451], [-1.936, -1.11, 7.452], [-5.77, -1.122, 7.452], [-1.921, 5.522, 7.476], [-3.826, 2.238, 7.475], [-7.724, -4.435, 7.476], [-5.779, 3.331, 8.207], [-7.688, 0.002, 8.209], [-0.002, -0.011, 8.211], [-3.834, 6.665, 8.23], [-3.862, 0.008, 8.231], [-5.776, -3.351, 8.23], [-1.924, 3.329, 8.398], [-5.798, 3.356, 10.544], [-7.658, -0.003, 10.546], [-1.943, 9.952, 10.55], [-5.753, -3.374, 10.583], [-3.83, 6.693, 10.585], [-3.893, -0.006, 10.585], [-1.93, 3.325, 10.884], [-3.853, -2.228, 11.392], [-5.802, 1.148, 11.411], [-1.876, 7.767, 11.416], [-7.718, 4.391, 11.415], [-3.957, 4.533, 11.479], [-1.962, 0.966, 11.485], [-7.56, -2.189, 11.481], [-6.093, 1.665, 13.467], [-8.982, 1.093, 13.467], [-8.034, 3.88, 13.466], [-7.084, -1.133, 13.494], [-5.114, 4.421, 13.491], [-1.293, 0.019, 13.498], [-3.856, -2.229, 13.478], [-3.828, 5.526, 13.511], [-2.893, 0.579, 13.516], [-6.77, -2.798, 13.513], [-2.898, 8.322, 13.53], [-5.78, -0.012, 13.525], [-6.737, 4.989, 13.52], [-7.703, 2.212, 13.588], [-4.182, -0.546, 13.612], [-4.159, 7.205, 13.611], [-5.15, -3.352, 13.608], [-8.672, -0.582, 13.614], [-4.797, 2.77, 13.613], [-7.716, -5.543, 13.616], [-2.234, 4.973, 13.628], [-3.211, 2.236, 13.626], [-8.045, -3.903, 13.626], [-1.934, 3.323, 13.676], [-2.584, -1.103, 15.163], [-5.436, 6.097, 15.16], [-5.466, -1.69, 15.16], [-7.375, 0.554, 15.167], [-6.432, 3.33, 15.163], [-9.304, 2.756, 15.167], [-2.551, 6.663, 15.189], [-4.517, 1.115, 15.188], [-6.418, -4.473, 15.187], [-1.62, 1.645, 15.222], [-3.545, 3.891, 15.22], [-8.324, -2.231, 15.223], [-3.858, -2.231, 16.748], [-7.703, 2.211, 16.756], [-6.736, 4.984, 16.762], [-5.786, -0.012, 16.76], [-2.894, 8.324, 16.762], [-3.856, 5.548, 16.773], [-2.9, 0.543, 16.774], [-6.735, -2.787, 16.771], [-4.823, 2.764, 16.778], [-8.663, -0.558, 16.777], [-7.697, -5.563, 16.777], [-1.932, 3.323, 16.798], [-5.456, -1.677, 17.373], [-6.425, 3.322, 17.372], [-7.381, 0.55, 17.373], [-8.338, -2.227, 17.404], [-1.61, 1.652, 17.405], [-6.413, -4.453, 17.385], [-9.303, 2.764, 17.372], [-2.574, 6.66, 17.388], [-3.538, 3.879, 17.404], [-4.503, 1.097, 17.387], [-2.577, -1.121, 17.373], [-5.457, 6.101, 17.372], [-6.739, -2.783, 18.996], [-7.704, 2.213, 18.994], [-8.667, -0.56, 18.996], [-1.933, 3.324, 18.998], [-2.899, 0.544, 18.997], [-7.698, -5.561, 18.996], [-2.9, 8.319, 18.989], [-3.858, 5.547, 18.994], [-4.824, 2.766, 18.994], [-5.779, -0.009, 18.988], [-3.858, -2.23, 18.973], [-6.742, 4.989, 18.987], [-7.062, -1.12, 20.625], [-8.022, 3.876, 20.624], [-8.985, 1.102, 20.623], [-2.254, 4.989, 20.628], [-3.215, 2.211, 20.627], [-8.022, -3.896, 20.627], [-1.291, -0.009, 20.624], [-4.178, 7.211, 20.623], [-5.139, 4.432, 20.626], [-6.1, 1.655, 20.624], [-4.179, -0.566, 20.622], [-5.136, -3.341, 20.623], [-5.457, -1.676, 20.626], [-6.42, 3.32, 20.623], [-7.38, 0.546, 20.621], [-8.343, -2.23, 20.63], [-1.61, 1.655, 20.629], [-6.418, -4.451, 20.628], [-9.304, 2.766, 20.621], [-2.575, 6.654, 20.625], [-3.535, 3.876, 20.629], [-4.496, 1.099, 20.628], [-2.574, -1.12, 20.625], [-5.458, 6.098, 20.624], [-6.742, -2.787, 22.276], [-7.7, 2.21, 22.27], [-8.663, -0.562, 22.275], [-1.932, 3.323, 22.281], [-2.894, 0.546, 22.277], [-7.698, -5.564, 22.272], [-2.895, 8.317, 22.269], [-3.855, 5.541, 22.278], [-4.818, 2.764, 22.278], [-5.778, -0.011, 22.272], [-3.855, -2.229, 22.269], [-6.738, 4.987, 22.269], [-5.456, -1.676, 23.864], [-6.418, 3.32, 23.861], [-7.377, 0.545, 23.862], [-8.34, -2.23, 23.863], [-1.609, 1.656, 23.86], [-6.419, -4.451, 23.861], [-9.303, 2.764, 23.861], [-2.572, 6.65, 23.861], [-3.532, 3.876, 23.861], [-4.493, 1.098, 23.862], [-2.57, -1.121, 23.862], [-5.456, 6.096, 23.862], [-6.743, -2.785, 24.48], [-7.704, 2.211, 24.481], [-8.664, -0.563, 24.481], [-1.934, 3.323, 24.482], [-2.895, 0.545, 24.482], [-7.704, -5.562, 24.482], [-2.896, 8.318, 24.48], [-3.859, 5.543, 24.481], [-4.818, 2.767, 24.481], [-5.78, -0.009, 24.48], [-3.858, -2.23, 24.478], [-6.743, 4.989, 24.48], [-5.458, -1.677, 26.073], [-6.418, 3.323, 26.064], [-7.381, 0.546, 26.064], [-8.342, -2.23, 26.074], [-1.615, 1.658, 26.07], [-6.419, -4.452, 26.065], [-9.304, 2.764, 26.062], [-2.573, 6.65, 26.067], [-3.536, 3.877, 26.072], [-4.498, 1.1, 26.073], [-2.571, -1.119, 26.066], [-5.458, 6.098, 26.07], [-6.739, -2.786, 27.718], [-7.701, 2.211, 27.713], [-8.662, -0.567, 27.718], [-1.933, 3.322, 27.722], [-2.895, 0.545, 27.715], [-7.703, -5.561, 27.713], [-2.893, 8.316, 27.712], [-3.856, 5.541, 27.721], [-4.816, 2.767, 27.719], [-5.778, -0.011, 27.719], [-3.856, -2.23, 27.716], [-6.741, 4.988, 27.715], [-7.058, -1.124, 27.72], [-8.021, 3.876, 27.716], [-8.982, 1.098, 27.715], [-2.252, 4.985, 27.72], [-3.214, 2.211, 27.718], [-8.023, -3.897, 27.718], [-1.291, -0.011, 27.715], [-4.174, 7.207, 27.718], [-5.136, 4.432, 27.718], [-6.098, 1.655, 27.716], [-4.177, -0.566, 27.72], [-5.134, -3.34, 27.72], [-5.454, -1.676, 29.37], [-6.412, 3.322, 29.349], [-7.378, 0.54, 29.348], [-8.336, -2.232, 29.354], [-1.615, 1.654, 29.346], [-6.414, -4.45, 29.345], [-9.303, 2.763, 29.344], [-2.569, 6.647, 29.347], [-3.532, 3.874, 29.349], [-4.494, 1.098, 29.356], [-2.573, -1.123, 29.347], [-5.457, 6.096, 29.355], [-6.736, -2.785, 30.97], [-7.697, 2.209, 30.939], [-8.662, -0.572, 30.956], [-1.932, 3.323, 30.971], [-2.899, 0.547, 30.958], [-7.702, -5.558, 30.938], [-2.898, 8.314, 30.939], [-3.855, 5.538, 30.971], [-4.811, 2.766, 30.971], [-5.779, -0.013, 30.971], [-3.856, -2.228, 30.971], [-6.733, 4.99, 30.956]]}}, {"contact_face": "(0001)", "contact_strains_percent": [-3.4, -3.4], "area_angstrom2": 51.3, "formula": "B70Si62W31", "electron_barrier_eV": 0.52, "hole_barrier_eV": 0.6, "interface_energy_J_per_m2": 1.55, "rough_electron_barriers_at_the_semiconductors_upper_and_lower_faces_from_the_field_in_its_middle_eV": [0.33, 0.7], "k_mesh": [4, 4, 1], "largest_force_eV_per_angstrom": 0.035, "relaxation_settled": true, "thickest_mixed_layer_angstrom": 0.0, "contact_atoms": 101, "contact_atoms_over_3.6_angstrom_from_the_semiconductors": 71, "structure_from_the_learned_potential": {"lattice_angstrom": [[7.693, 0.0, 0.0], [-3.846, 6.662, 0.0], [-1.774, -1.491, 41.565]], "species": ["B", "B", "B", "B", "B", "B", "B", "W", "W", "W", "W", "W", "W", "W", "B", "B", "B", "B", "B", "B", "B", "B", "B", "B", "B", "B", "B", "B", "Si", "Si", "Si", "Si", "Si", "Si", "Si", "Si", "Si", "Si", "Si", "Si", "Si", "Si", "Si", "Si", "Si", "Si", "Si", "Si", "Si", "Si", "Si", "Si", "Si", "Si", "Si", "Si", "Si", "Si", "Si", "Si", "Si", "Si", "Si", "Si", "Si", "Si", "Si", "Si", "Si", "Si", "Si", "Si", "Si", "Si", "Si", "Si", "Si", "Si", "Si", "Si", "Si", "Si", "Si", "Si", "Si", "Si", "Si", "Si", "Si", "Si", "W", "W", "W", "B", "B", "B", "B", "B", "B", "B", "B", "B", "B", "B", "B", "B", "B", "W", "W", "W", "W", "W", "W", "W", "B", "B", "B", "B", "B", "B", "B", "B", "B", "B", "B", "B", "B", "B", "W", "W", "W", "W", "W", "W", "W", "B", "B", "B", "B", "B", "B", "B", "B", "B", "B", "B", "B", "B", "B", "W", "W", "W", "W", "W", "W", "W", "B", "B", "B", "B", "B", "B", "B"], "cartesian_positions_angstrom": [[5.232, 2.736, -16.815], [0.825, 6.543, -16.814], [-0.269, 0.824, -16.814], [0.288, 3.688, -16.806], [2.472, 1.786, -16.805], [3.028, 4.63, -16.805], [-1.917, 5.589, -16.792], [-0.795, 2.406, -15.231], [4.124, 1.492, -15.232], [2.458, 6.21, -15.23], [4.684, 4.315, -15.205], [-0.267, 5.28, -15.206], [1.37, 0.512, -15.206], [1.93, 3.37, -15.184], [3.046, 0.201, -13.591], [5.24, 2.718, -13.585], [4.118, 5.918, -13.59], [0.839, 6.563, -13.593], [5.777, 1.148, -13.587], [-1.368, 3.987, -13.583], [-0.288, 0.829, -13.576], [0.266, 3.695, -13.568], [3.044, 4.648, -13.561], [2.483, 1.762, -13.562], [-1.915, 5.589, -13.512], [1.391, 4.97, -13.451], [3.586, 3.036, -13.45], [0.818, 2.104, -13.449], [3.842, 2.39, -11.454], [0.149, 2.144, -11.45], [-1.902, 5.557, -11.448], [1.809, 5.458, -11.447], [-1.806, 3.315, -10.671], [3.83, 0.107, -10.673], [3.794, 6.575, -10.664], [1.927, 3.327, -10.464], [-1.881, 3.328, -8.291], [3.842, 0.038, -8.292], [3.832, 6.637, -8.287], [1.929, 3.333, -8.158], [5.777, 1.114, -7.475], [0.002, 4.478, -7.462], [3.883, 4.431, -7.461], [1.905, 1.093, -7.461], [1.923, 1.11, -5.104], [0.0, 4.442, -5.104], [5.77, 1.11, -5.104], [3.846, 4.442, -5.104], [3.846, 2.221, -4.318], [1.923, 5.552, -4.318], [0.0, 2.221, -4.318], [-1.923, 5.552, -4.318], [3.846, 2.221, -1.963], [1.923, 5.552, -1.963], [0.0, 2.221, -1.963], [-1.923, 5.552, -1.963], [-1.923, 3.331, -1.178], [-3.846, 6.662, -1.178], [1.923, 3.331, -1.178], [0.0, 6.662, -1.178], [-1.923, 3.331, 1.178], [-3.846, 6.662, 1.178], [1.923, 3.331, 1.178], [0.0, 6.662, 1.178], [0.0, 4.442, 1.963], [1.923, 1.11, 1.963], [3.846, 4.442, 1.963], [5.77, 1.11, 1.963], [0.0, 4.442, 4.318], [1.923, 1.11, 4.318], [3.846, 4.442, 4.318], [5.77, 1.11, 4.318], [1.923, 5.552, 5.104], [3.846, 2.221, 5.104], [-1.923, 5.552, 5.104], [0.0, 2.221, 5.104], [1.882, 5.509, 7.417], [0.032, 2.25, 7.442], [3.916, 2.228, 7.498], [-2.008, 5.554, 7.509], [-0.038, 6.632, 8.15], [7.553, 0.048, 8.242], [1.98, 3.311, 8.267], [-1.837, 3.34, 8.348], [6.883, 0.664, 10.409], [0.088, 6.305, 10.427], [2.019, 3.445, 10.626], [-1.383, 3.264, 10.715], [2.586, 1.238, 11.488], [4.174, 3.414, 11.705], [5.135, 0.984, 12.21], [0.242, 1.873, 12.224], [0.604, 4.7, 12.256], [4.001, 4.118, 13.658], [2.354, 4.403, 13.702], [1.848, 1.539, 13.725], [4.564, 2.541, 13.73], [1.82, 5.982, 13.731], [-0.997, 5.062, 13.744], [6.784, 0.575, 13.746], [0.128, 6.319, 13.757], [0.736, 0.257, 13.765], [3.462, 1.249, 13.765], [-0.42, 3.47, 13.781], [-2.6, 5.368, 13.785], [6.215, 2.198, 13.807], [1.278, 3.135, 13.82], [0.704, 4.738, 15.409], [3.448, 5.678, 15.397], [5.114, 0.917, 15.418], [2.919, 2.834, 15.391], [-1.481, 6.647, 15.413], [0.165, 1.871, 15.425], [-2.048, 3.781, 15.401], [1.26, 3.147, 16.993], [4.003, 4.097, 16.993], [1.802, 6.0, 16.994], [3.461, 1.245, 16.994], [-0.94, 5.048, 16.997], [0.705, 0.289, 16.996], [6.206, 2.19, 16.998], [0.708, 4.729, 17.651], [3.452, 5.683, 17.635], [5.108, 0.922, 17.654], [2.908, 2.828, 17.635], [-1.487, 6.636, 17.643], [0.161, 1.875, 17.654], [-2.037, 3.777, 17.639], [1.259, 3.147, 19.217], [4.005, 4.098, 19.214], [1.807, 6.0, 19.22], [3.456, 1.244, 19.218], [-0.941, 5.05, 19.218], [0.708, 0.29, 19.218], [6.204, 2.195, 19.221], [0.709, 4.733, 20.881], [3.457, 5.685, 20.88], [5.105, 0.928, 20.881], [2.908, 2.831, 20.88], [-1.49, 6.638, 20.88], [0.16, 1.879, 20.881], [-2.039, 3.783, 20.881], [2.358, 4.415, 20.882], [-2.589, 5.368, 20.882], [6.754, 0.609, 20.882], [4.556, 2.514, 20.882], [0.159, 6.32, 20.881], [1.808, 1.561, 20.881], [-0.39, 3.465, 20.882], [1.256, 3.146, 22.542], [4.003, 4.101, 22.544], [1.807, 6.002, 22.536], [3.455, 1.248, 22.537], [-0.944, 5.052, 22.537], [0.704, 0.295, 22.542], [6.204, 2.199, 22.542], [0.704, 4.728, 24.113], [3.454, 5.684, 24.122], [5.108, 0.927, 24.112], [2.905, 2.831, 24.122], [-1.495, 6.641, 24.113], [0.157, 1.878, 24.126], [-2.042, 3.782, 24.122]]}, "structure_relaxed_in_r2scan": {"lattice_angstrom": [[7.693, 0.0, 0.0], [-3.846, 6.662, 0.0], [-1.775, -1.46, 41.583]], "species": ["B", "B", "B", "B", "B", "B", "B", "W", "W", "W", "W", "W", "W", "W", "B", "B", "B", "B", "B", "B", "B", "B", "B", "B", "B", "B", "B", "B", "Si", "Si", "Si", "Si", "Si", "Si", "Si", "Si", "Si", "Si", "Si", "Si", "Si", "Si", "Si", "Si", "Si", "Si", "Si", "Si", "Si", "Si", "Si", "Si", "Si", "Si", "Si", "Si", "Si", "Si", "Si", "Si", "Si", "Si", "Si", "Si", "Si", "Si", "Si", "Si", "Si", "Si", "Si", "Si", "Si", "Si", "Si", "Si", "Si", "Si", "Si", "Si", "Si", "Si", "Si", "Si", "Si", "Si", "Si", "Si", "Si", "Si", "W", "W", "W", "B", "B", "B", "B", "B", "B", "B", "B", "B", "B", "B", "B", "B", "B", "W", "W", "W", "W", "W", "W", "W", "B", "B", "B", "B", "B", "B", "B", "B", "B", "B", "B", "B", "B", "B", "W", "W", "W", "W", "W", "W", "W", "B", "B", "B", "B", "B", "B", "B", "B", "B", "B", "B", "B", "B", "B", "W", "W", "W", "W", "W", "W", "W", "B", "B", "B", "B", "B", "B", "B"], "cartesian_positions_angstrom": [[5.23, 2.719, -16.82], [0.83, 6.528, -16.817], [-0.268, 0.809, -16.818], [0.288, 3.672, -16.811], [2.475, 1.767, -16.811], [3.031, 4.616, -16.814], [-1.917, 5.574, -16.801], [-0.796, 2.384, -15.23], [4.129, 1.477, -15.243], [2.459, 6.194, -15.231], [4.669, 4.304, -15.208], [-0.262, 5.262, -15.207], [1.37, 0.498, -15.211], [1.931, 3.352, -15.182], [3.04, 0.188, -13.62], [5.236, 2.704, -13.593], [4.116, 5.892, -13.616], [0.832, 6.543, -13.607], [5.776, 1.132, -13.637], [-1.363, 3.974, -13.636], [-0.287, 0.803, -13.602], [0.27, 3.674, -13.594], [3.04, 4.623, -13.596], [2.48, 1.751, -13.591], [-1.916, 5.571, -13.522], [1.388, 4.951, -13.463], [3.585, 3.019, -13.465], [0.812, 2.081, -13.462], [3.872, 2.392, -11.431], [0.145, 2.15, -11.44], [-1.906, 5.579, -11.436], [1.796, 5.486, -11.433], [-1.809, 3.345, -10.654], [3.829, 0.111, -10.656], [3.792, 6.595, -10.662], [1.933, 3.341, -10.487], [-1.88, 3.336, -8.275], [3.839, 0.047, -8.276], [3.823, 6.643, -8.28], [1.927, 3.338, -8.17], [5.773, 1.122, -7.465], [0.002, 4.483, -7.459], [3.875, 4.436, -7.46], [1.898, 1.101, -7.46], [1.923, 1.11, -5.104], [0.0, 4.442, -5.104], [5.77, 1.11, -5.104], [3.846, 4.442, -5.104], [3.846, 2.221, -4.318], [1.923, 5.552, -4.318], [0.0, 2.221, -4.318], [-1.923, 5.552, -4.318], [3.846, 2.221, -1.963], [1.923, 5.552, -1.963], [0.0, 2.221, -1.963], [-1.923, 5.552, -1.963], [-1.923, 3.331, -1.178], [-3.846, 6.662, -1.178], [1.923, 3.331, -1.178], [0.0, 6.662, -1.178], [-1.923, 3.331, 1.178], [-3.846, 6.662, 1.178], [1.923, 3.331, 1.178], [0.0, 6.662, 1.178], [0.0, 4.442, 1.963], [1.923, 1.11, 1.963], [3.846, 4.442, 1.963], [5.77, 1.11, 1.963], [0.0, 4.442, 4.318], [1.923, 1.11, 4.318], [3.846, 4.442, 4.318], [5.77, 1.11, 4.318], [1.923, 5.552, 5.104], [3.846, 2.221, 5.104], [-1.923, 5.552, 5.104], [0.0, 2.221, 5.104], [1.904, 5.483, 7.425], [0.03, 2.215, 7.442], [3.922, 2.205, 7.495], [-1.964, 5.533, 7.498], [-0.006, 6.615, 8.168], [7.595, 0.001, 8.245], [1.977, 3.274, 8.269], [-1.836, 3.318, 8.339], [6.952, 0.662, 10.404], [0.005, 6.306, 10.444], [1.983, 3.436, 10.623], [-1.412, 3.264, 10.706], [2.522, 1.208, 11.435], [4.156, 3.42, 11.663], [5.169, 0.988, 12.183], [0.232, 1.908, 12.213], [0.607, 4.728, 12.288], [4.015, 4.126, 13.642], [2.37, 4.43, 13.693], [1.844, 1.561, 13.716], [4.565, 2.549, 13.697], [1.831, 6.01, 13.723], [-0.997, 5.092, 13.737], [6.784, 0.607, 13.752], [0.135, 6.335, 13.751], [0.727, 0.292, 13.782], [3.456, 1.256, 13.764], [-0.42, 3.499, 13.77], [-2.601, 5.394, 13.816], [6.218, 2.209, 13.829], [1.282, 3.162, 13.808], [0.69, 4.757, 15.407], [3.441, 5.703, 15.379], [5.1, 0.926, 15.431], [2.922, 2.852, 15.39], [-1.47, 6.673, 15.413], [0.156, 1.881, 15.444], [-2.047, 3.793, 15.379], [1.261, 3.163, 17.002], [3.997, 4.114, 16.999], [1.802, 6.019, 17.006], [3.45, 1.262, 17.004], [-0.944, 5.063, 17.004], [0.706, 0.308, 17.009], [6.201, 2.203, 17.006], [0.705, 4.75, 17.622], [3.45, 5.702, 17.602], [5.098, 0.944, 17.625], [2.904, 2.852, 17.604], [-1.494, 6.656, 17.616], [0.154, 1.897, 17.625], [-2.047, 3.801, 17.609], [1.254, 3.154, 19.228], [3.999, 4.111, 19.217], [1.802, 6.014, 19.218], [3.452, 1.255, 19.223], [-0.946, 5.059, 19.218], [0.698, 0.299, 19.228], [6.197, 2.203, 19.224], [0.701, 4.746, 20.884], [3.452, 5.696, 20.886], [5.101, 0.938, 20.883], [2.902, 2.843, 20.885], [-1.495, 6.648, 20.883], [0.154, 1.891, 20.889], [-2.047, 3.794, 20.887], [2.351, 4.428, 20.884], [-2.595, 5.377, 20.876], [6.748, 0.62, 20.892], [4.549, 2.526, 20.883], [0.154, 6.331, 20.886], [1.802, 1.571, 20.888], [-0.396, 3.477, 20.88], [1.256, 3.156, 22.555], [3.998, 4.107, 22.547], [1.803, 6.008, 22.547], [3.454, 1.251, 22.545], [-0.948, 5.06, 22.554], [0.703, 0.302, 22.545], [6.199, 2.207, 22.553], [0.697, 4.744, 24.156], [3.451, 5.697, 24.169], [5.104, 0.942, 24.155], [2.902, 2.849, 24.171], [-1.499, 6.657, 24.155], [0.153, 1.893, 24.174], [-2.05, 3.797, 24.168]]}}], "notes_on_the_results": {"notes": ["the search could add or remove atoms at the chemical potentials given, as if from a reservoir, and the interface energy includes what that gained; had the two crystals been their only source, with pure elements left over, the same cells would give 1.95 J/m², or less if those elements reacted in turn"]}, "run_times": ["structure search with the learned potential PET-MAD, 2 runs (163 to 352 atoms): 833 to 2,153 s each on 16 vCPUs (AMD EPYC, Intel Xeon).", "r²SCAN relaxation in our DFT code (352 atoms): 456 s on 60 vCPUs (AMD EPYC).", "r²SCAN single point in our DFT code (352 atoms): 940 s on 60 vCPUs (AMD EPYC).", "r²SCAN relaxation in our DFT code (163 atoms): 154 s on 16 vCPUs (Intel Xeon).", "r²SCAN single point in our DFT code (163 atoms): 107 s on 16 vCPUs (AMD EPYC)."]}